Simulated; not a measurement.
{"formula": "La2MgHfO6", "space_group": "P2_1/c", "property": "dielectric response", "method": {"name": "r²SCAN perturbation theory, at 0 K", "program": "dft", "known_error": "In our tests against measurements, in r²SCAN, electronic permittivities under 5, in transition metals' compounds, were typically 10% off (4 crystals), and static ones from 20 to 40 were 16% off (20, mostly measured at room temperature)."}, "notes": ["The indices and the reflectance, at normal incidence, hold well below the gap and above the vibrations, and the polarisability is by Clausius and Mossotti's relation. A single permittivity is a mean over directions, and the single index and the reflectance follow from the mean electronic permittivity. The principal indices are listed lowest first, and the birefringence is their spread.", "Tensors have x along a and y in the plane of a and b, and a Born tensor is that of the atom at its site's listed position, with a row for each direction of the field. An element's sites are numbered in the structure's order.", "The listed frequencies are harmonic, at Γ and transverse, with each degenerate set given once. Stability away from Γ wasn't calculated.", "The values leave out spin–orbit coupling.", "The remaining notes are on the crystal's structure and ground state.", "The gap in r²SCAN is typically 20 to 30% too narrow, by our tests."], "values": {"static_permittivity": 26.6, "electronic_permittivity": 4.33, "ionic_permittivity": 22.2, "refractive_index": 2.08, "principal_refractive_indices": [2.061, 2.079, 2.103], "birefringence": 0.042, "reflectance_below_the_gap": 0.123, "electronic_polarisability_Å3_per_formula_unit": 16.5, "static_permittivity_tensor": [[27.0, 0, 0.6], [0, 26.0, 0], [0.6, 0, 26.7]], "electronic_permittivity_tensor": [[4.41, 0, 0.04], [0, 4.32, 0], [0.04, 0, 4.26]], "born_charges_e": [{"site": "La", "mean": 4.19, "tensor": [[4.42, 0.31, 0.18], [0.1, 4.18, -0.02], [-0.13, 0.17, 3.97]]}, {"site": "Mg", "mean": 2.28, "tensor": [[2.27, 0.07, -0.05], [0.04, 2.29, 0.08], [-0.02, 0.05, 2.28]]}, {"site": "Hf", "mean": 4.78, "tensor": [[4.87, -0.06, -0.25], [0.45, 4.67, -0.24], [0.56, 0.01, 4.81]]}, {"site": "O1", "mean": -2.55, "tensor": [[-2.88, 0.16, -0.22], [0.17, -2.41, 0.11], [-0.27, 0, -2.36]]}, {"site": "O2", "mean": -2.58, "tensor": [[-2.38, -0.19, -0.21], [-0.21, -2.99, -0.42], [-0.24, -0.44, -2.36]]}, {"site": "O3", "mean": -2.6, "tensor": [[-2.73, 0.34, 0.4], [0.28, -2.26, 0.16], [0.38, 0.18, -2.8]]}], "infrared_active_frequencies_cm-1": [82, 91, 97, 135, 140, 144, 151, 155, 162, 225, 235, 242, 247, 249, 251, 295, 306, 309, 320, 322, 337, 345, 349, 367, 390, 440, 463, 502, 510, 518, 521, 540, 546], "permittivity_that_each_adds": [0.15, 0.09, 0.0, 3.95, 1.77, 2.59, 0.76, 1.02, 0.64, 1.24, 2.28, 1.72, 0.06, 1.56, 0.05, 0.05, 0.02, 0.73, 0.3, 0.12, 0.89, 0.93, 0.54, 0.16, 0.12, 0.01, 0.02, 0.01, 0.16, 0.16, 0.02, 0.12, 0.01], "other_optical_frequencies_cm-1": [99, 110, 119, 127, 142, 158, 166, 195, 207, 267, 306, 308, 332, 364, 408, 410, 416, 481, 507, 517, 525, 615, 684, 693], "highest_polar_longitudinal_frequency_cm-1": 639}, "structure": {"cell": {"a": 5.66, "b": 5.761, "c": 9.833, "beta": 124.92}, "sites": [["La", "4e", 0.2384, 0.0419, 0.7489], ["Mg", "2a", 0, 0, 0], ["Hf", "2d", 0.5, 0, 0.5], ["O", "4e", 0.1581, 0.2042, 0.451], ["O", "4e", 0.2443, 0.7079, 0.4484], ["O", "4e", 0.3463, 0.0296, 0.2516]], "relaxed_in": "r²SCAN", "starting_structure": "a calculated one from the Alexandria database"}, "ground_state": {"method": "r²SCAN", "program": "dft", "energy_above_hull_meV_per_atom": 0, "magnetic_order": "none"}, "notes_on_the_results": {"notes": ["Of the 22.2 that the ions add to the mean permittivity, 3.95 comes from the vibration at 135 cm⁻¹ (kinetic energy 42% La, 38% O and 18% Hf), 2.59 from that at 144 cm⁻¹ (40% La, 38% Hf and 19% O) and 2.28 from that at 235 cm⁻¹ (58% O and 37% Hf). The lowest vibration that adds 0.1 or more is at 82 cm⁻¹ (57% La and 36% Hf), and adds 0.15. The polar vibrations' mean frequency, weighted by what each adds and taken over inverse squares, is 175 cm⁻¹.", "The lowest optical vibration's kinetic energy is 57% La and 36% Hf, and the highest one's 100% O.", "The structure's symmetry forbids piezoelectricity."]}, "run_times": {"this_property": ["r²SCAN DFPT Γ-point phonons, permittivity and Born charges with their ground state (20 atoms, 36 k-points, further k-points of its own for the field's response): 66 s on 16 vCPUs (AMD EPYC)."]}}